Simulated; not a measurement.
{"subject": "Diffusion of one Fe adatom on Ag(100)", "series": ["Adatoms on Ag(100), in which the adatom changes", "Fe adatoms on metals' fcc (100) faces, in which the substrate's metal changes"], "substrate": "The cell has Ag₈₀ and one adatom, in 11.53 × 11.53 Å at 90°, and is 23.7 Å high. It was cut from the fcc crystal (a = 4.077 Å in r²SCAN+rVV10), with close-packed rows along x, and its lowest 32 atoms are held. The clean slab was relaxed in each semilocal method, also from one random shake, which found nothing lower by over 0.02 eV. No other reconstruction was tried, whatever the real face does.", "method": {"r²SCAN+rVV10": "Plane-wave PAW in the DFT code, with a cutoff of 510 eV (the middle of a smooth one), 3 × 3 k-points centred on Γ, Gaussian smearing of 0.15 eV extrapolated to zero, and a dipole correction. Spin is collinear, with a free moment. Each site and saddle is converged to 0.03 eV/Å on DFT's own forces, and each saddle's DFT curvature along its path is negative or nearly zero, unless a doubt says otherwise. Forces had an SCF tolerance of 1e-6 eV an atom, which is looser than the default. Each energy had the default, and the program's search for lower electronic states.", "PBEsol": "Converged in the same way at its own lattice constant (-0.6%), with a cutoff of 420 eV. Its points began at r²SCAN+rVV10's, and it had no search of its own for other sites or paths.", "RPBE": "Converged in the same way at its own lattice constant (+3.3%), with a cutoff of 420 eV. Its points began at r²SCAN+rVV10's, and it had no search of its own for other sites or paths.", "search": "The learned potential PET-OMat-S v1.0.0, corrected to this case's 18 r²SCAN+rVV10 points, proposed the structures. From 4 unlike places it found 1 site and traced 1 path between sites, and 2 exchanges with one surface atom, of which DFT followed the lowest if it came within about 0.6 eV of the hops. Every energy here is DFT's, but which sites a saddle joins, and the stability of each point in other directions, rest on that corrected potential.", "left_out": "The energies have no zero-point or thermal part, and no spin–orbit coupling. The cell is neutral, and the surface has no defects but those named."}, "known_errors": ["Against 87 measured barriers on flat faces, mostly of metals, r²SCAN+rVV10's median error is 26% (0.08 eV), more often too high than too low, which misses our mark of 20%. Between cases that share an adatom or a substrate and differ by over 0.1 eV, it has the right order in 169 of 186 pairs, with a mean error of 47% of the mean difference. The measurements have errors too, and those of different laboratories sometimes differ severalfold. On the 67 that all three have, the median errors are 25% in r²SCAN+rVV10, 26% in PBEsol and 19% in RPBE.", "Against 26 measured adsorption energies of metal atoms, nearly all on metals, r²SCAN+rVV10's median error is 26% (0.53 eV; always guessing the measured median gives 15%), and it binds too strongly in 21. That misses our mark of 10%.", "A harder search from other starts, begun on another potential, was made for 24 random cases of this sort. It changed none of 31 barriers by over 0.03 eV, and 2 more had a value in only one of the searches. Rearranged structures are only met by chance, and it met one over 0.1 eV below the usual search's lowest in 1 of those cases. In one its lowest site was 1.6 eV (20%) higher.", "In 15 random cases on flat metals, two more layers with a finer k-mesh and more vacuum changed barriers by a mean of 0.01 eV (2% of their mean size) and at most 0.03 eV, and adsorption energies by a mean of 0.04 eV (1% or less of their mean size) and at most 0.14 eV. In 1 case the larger cell gave no barrier. In one more the two cells' lowest sites were unlike structures, 2.8 eV apart.", "In 11 random cases on flat metals, a wider cell changed barriers by a mean of 0.01 eV (3% of their mean size) and at most 0.07 eV, and adsorption energies by a mean of 0.04 eV (1% of their mean size) and at most 0.11 eV. In one more the two cells' lowest sites were unlike structures, 1.1 eV apart."], "meanings": "An adsorption energy is from the clean slab and the free atom, and is negative where the atom binds. A barrier for hopping is the highest saddle on the lowest route that was found from the adatom's lowest site to a copy of it, less that site's energy. A structure counts as rearranged, and not as a site, if an atom of the slab has left its place, or if the adatom lies over 2 Å below where it would touch the slab from above (by covalent radii). In an exchange the adatom takes a surface atom's place, and that atom becomes the adatom. Its barrier also counts from the lowest site.", "energies_eV": {"barrier for hopping, in the easiest direction": {"r²SCAN+rVV10": 0.609, "PBEsol": 0.791, "RPBE": 0.58}, "barrier for exchange with a surface atom": {"r²SCAN+rVV10": 0.443, "PBEsol": 0.499, "RPBE": 0.268}, "adsorption energy": {"r²SCAN+rVV10": -2.619, "PBEsol": -3.004, "RPBE": -2.03}}, "agreement_between_methods": ["The barrier for hopping spans 0.211 eV among these 3 methods, or 32% of their mean size.", "The adsorption energy spans 0.974 eV among these 3 methods, or 38% of their mean size.", "Of the easiest hop and exchange, exchange is lower in r²SCAN+rVV10, PBEsol and RPBE.", "They agree on the sign of each energy that more than one of them gives."], "rates_per_second": {"about": "At 25, 100, 250 and 400 °C, for crossing one copy of that saddle from the site that its barrier counts from, by transition-state theory with no tunnelling or recrossing. Every method takes r²SCAN+rVV10's prefactors, which treat the adatom alone, on a held slab, as a quantum harmonic oscillator. The prefactors haven't been checked against measurements, and an error of 0.1 eV in a barrier changes a rate 49-fold at 25 °C and 5.6-fold at 400 °C.", "hopping, in the easiest direction": {"prefactor": "4.3e12, 4.2e12, 4.2e12, 4.2e12 (from vibrations of 4.0, 4.2 and 4.4 THz at the site, and 3.6 and 5.0 THz across the saddle)", "r²SCAN+rVV10": "2.2e2, 2.5e4, 5.7e6, 1.2e8", "PBEsol": "1.8e-1, 8.8e1, 1.0e5, 5.0e6", "RPBE": "6.7e2, 6.2e4, 1.1e7, 1.9e8", "fastest_over_slowest": "3.7e3, 7.1e2, 1.1e2, 38"}, "exchange with a surface atom": {"prefactor": "4.3e12, 4.2e12, 4.2e12, 4.2e12 (assumed to be that for hopping in the easiest direction, so these rates may be tenfold off or more)", "r²SCAN+rVV10": "1.4e5, 4.4e6, 2.3e8, 2.0e9", "PBEsol": "1.6e4, 7.7e5, 6.6e7, 7.7e8", "RPBE": "1.3e8, 1.0e9, 1.1e10, 4.1e10", "fastest_over_slowest": "8.0e3, 1.3e3, 1.7e2, 54"}}, "routes_in_r²SCAN+rVV10": {"barrier for hopping, in the easiest direction": "Routes of this height span the whole plane. On the corrected potential one of them has 1 move, of 2.9 Å, and advances by (0.0, -2.9) Å.", "barrier for exchange with a surface atom": "On the corrected potential the Ag atom that is pushed out ends 3.8 Å from where the adatom was."}, "sites_and_saddles_in_r²SCAN+rVV10": {"lowest site": {"place": "a fourfold hollow", "nearest_neighbours_A": "2 Ag at 2.60, 2 Ag at 2.62", "height_over_the_clean_slab's_outermost_atom_A": 1.55, "most_displaced_atom_of_the_slab": "Ag, by 0.11 Å", "adatom's_Bader_charge_e": 0.37, "adatom's_Hirshfeld_moment_muB": 3.41, "cell's_moment_muB": 3.45, "change_in_the_work_function_eV": -0.18, "atoms_around_the_adatom_A": "Fe 0.00 0.00 0.00; Ag -1.47 -1.47 -1.56; Ag 1.48 1.48 -1.55; Ag -1.51 1.51 -1.51; Ag 1.52 -1.51 -1.51; Ag 0.00 0.00 -3.55"}, "saddle of the hop": {"energy_over_the_lowest_site_eV": 0.609, "place": "a bridge", "nearest_neighbours_A": "2 Ag at 2.54", "height_over_the_clean_slab's_outermost_atom_A": 1.97, "most_displaced_atom_of_the_slab": "Ag, by 0.10 Å", "adatom's_Bader_charge_e": 0.29, "adatom's_Hirshfeld_moment_muB": 3.58, "cell's_moment_muB": 3.75, "change_in_the_work_function_eV": -0.22, "adatom's_rough_share_of_the_motion_along_the_path": 0.94, "atoms_around_the_adatom_A": "Fe 0.00 0.00 0.00; Ag -1.53 0.00 -2.03; Ag 1.53 0.00 -2.03; Ag -1.43 2.85 -1.92; Ag -1.43 -2.85 -1.92; Ag 1.44 -2.85 -1.92; Ag 1.44 2.85 -1.92"}, "saddle of the exchange": {"energy_over_the_lowest_site_eV": 0.443, "nearest_neighbours_A": "2 Ag at 2.52, 1 Ag at 2.55, 1 Ag at 2.73, 1 Ag at 2.74", "height_over_the_clean_slab's_outermost_atom_A": 0.74, "most_displaced_atom_of_the_slab": "Ag, by 1.56 Å, with its neighbours 1 Fe at 2.55, 2 Ag at 2.62, 1 Ag at 2.93, 1 Ag at 2.99 Å", "adatom's_Bader_charge_e": 0.43, "adatom's_Hirshfeld_moment_muB": 3.29, "cell's_moment_muB": 3.24, "change_in_the_work_function_eV": -0.01, "adatom's_rough_share_of_the_motion_along_the_path": 0.53, "atoms_around_the_adatom_A": "Fe 0.00 0.00 0.00; Ag -1.13 2.14 -0.72; Ag 2.14 -1.13 -0.72; Ag -1.79 -1.79 0.25; Ag 0.44 0.44 -2.66; Ag 1.87 1.87 -0.70; Ag -2.39 0.53 -2.70; Ag 0.53 -2.39 -2.70; Ag -3.99 -0.78 -0.77; Ag -0.78 -3.99 -0.77"}, "end of the exchange": {"nearest_neighbours_A": "1 Ag at 2.64, 1 Ag at 2.69, 2 Ag at 2.77, 2 Ag at 2.78, 1 Ag at 2.83, 2 Ag at 2.99", "height_over_the_clean_slab's_outermost_atom_A": -0.13, "most_displaced_atom_of_the_slab": "Ag, by 2.47 Å, with its neighbours 1 Fe at 2.64, 2 Ag at 2.71, 1 Ag at 2.80 Å", "place": "in the place of the atom that it pushed out", "adatom's_Bader_charge_e": 0.48, "adatom's_Hirshfeld_moment_muB": 3.19, "cell's_moment_muB": 3.21, "change_in_the_work_function_eV": -0.13, "atoms_around_the_adatom_A": "Fe 0.00 0.00 0.00; Ag -1.36 -1.36 1.80; Ag 1.35 1.35 -1.90; Ag 2.76 -0.09 0.13; Ag -0.09 2.76 0.13; Ag 1.36 -1.53 -1.89; Ag -1.53 1.36 -1.89; Ag -1.51 -1.51 -1.87; Ag -0.01 -2.99 0.12; Ag -2.99 -0.01 0.11; Ag -0.08 -0.08 -3.92; Ag 2.79 2.79 0.13; Ag 2.83 -2.96 0.13; Ag -2.96 2.83 0.13; Ag -2.96 -2.96 0.16"}}, "clean_surface": {"work_function_eV": {"r²SCAN+rVV10": 4.29, "PBEsol": 4.39, "RPBE": 4.06}, "top_layer's_d_band_centre_from_the_Fermi_level_eV": {"r²SCAN+rVV10": {"Ag": -4.38}}}, "free_atom": {"moment_muB": {"r²SCAN+rVV10": 4.0, "PBEsol": 4.0, "RPBE": 4.0}}, "run_times": ["r²SCAN+rVV10 relaxation of a bulk metal in the DFT code (1 atoms): 8 s on 8 vCPUs (AMD EPYC).", "r²SCAN+rVV10 relaxation of a clean slab (80 atoms): 456 s on 16 vCPUs (AMD EPYC).", "search for sites and paths on the learned potential PET-OMat-S v1.0.0 (81 atoms): 149 s on 8 vCPUs (Intel Xeon).", "r²SCAN+rVV10 single points that steer the search in the DFT code, 5 runs (81 atoms): 16 to 36 s each on one H100.", "search for sites and paths on the learned potential PET-OMat-S v1.0.0, corrected to the DFT points so far, 3 runs (81 atoms): 117 to 168 s each on 8 vCPUs (AMD EPYC, Intel Xeon).", "r²SCAN+rVV10 points that settle a minimum, and its search for lower states, in the DFT code, 2 runs (81 atoms): 47 to 104 s each on one H100.", "r²SCAN+rVV10 points that settle a saddle, and its search for lower states, in the DFT code, 2 runs (81 atoms): 54 to 78 s each on one H100.", "r²SCAN+rVV10 single point of a clean slab, with the search for lower states, in the DFT code (80 atoms): 2,434 s on 16 vCPUs (Intel Xeon).", "r²SCAN+rVV10 states of a free atom in the DFT code (1 atoms): 74 s on 8 vCPUs (AMD EPYC).", "r²SCAN+rVV10 single points for the adatom's vibrations in the DFT code, 2 runs (81 atoms): 72 to 87 s each on one H100.", "PBEsol relaxation of a bulk metal in the DFT code (1 atoms): 8 s on 8 vCPUs (AMD EPYC).", "PBEsol relaxation of a clean slab, 2 runs (80 atoms): 26 to 237 s each on 16 vCPUs (AMD EPYC).", "PBEsol single point of a clean slab, with the search for lower states, in the DFT code (80 atoms): 247 s on 16 vCPUs (AMD EPYC).", "PBEsol states of a free atom in the DFT code (1 atoms): 20 s on 8 vCPUs (AMD EPYC).", "PBEsol points that settle a minimum, and its search for lower states, in the DFT code (81 atoms): 34 s on one H100.", "PBEsol points that settle a saddle, and its search for lower states, in the DFT code, 2 runs (81 atoms): 44 to 46 s each on one H100.", "RPBE relaxation of a bulk metal in the DFT code (1 atoms): 8 s on 8 vCPUs (AMD EPYC).", "RPBE relaxation of a clean slab, 2 runs (80 atoms): 24 to 261 s each on 16 vCPUs (AMD EPYC).", "RPBE single point of a clean slab, with the search for lower states, in the DFT code (80 atoms): 280 s on 16 vCPUs (AMD EPYC).", "RPBE states of a free atom in the DFT code (1 atoms): 76 s on 8 vCPUs (AMD EPYC).", "RPBE points that settle a minimum, and its search for lower states, in the DFT code (81 atoms): 59 s on one H100.", "RPBE points that settle a saddle, and its search for lower states, in the DFT code, 2 runs (81 atoms): 48 to 60 s each on one H100."]}